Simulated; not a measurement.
{"formula": "BaAuS6", "space_group": "P-1", "property": "orbital make-up of the electronic states", "method": {"name": "r²SCAN+rVV10, with Löwdin's projections of the states", "program": "our DFT code", "known_error": "In our tests on 61 crystals, our DFT code and VASP agreed within 0.05 eV on a centre and 1 point on a share nine times in ten, but another choice of orbitals often changes a share by 10 to 60% of itself, and typically moves a centre by 0.1 eV, or by 0.3 for an early metal's d and 0.7 for a metal's p."}, "notes": ["Our DFT code projects the states on free atoms' orbitals, made orthogonal by Löwdin's method, and our own script averages over energy, so counts and shares are approximate.", "A shell's centre is the mean energy of the middle 80% of its filled states, over all its element's atoms, and its marks are the means around their 10% and 90% points. Its count includes its share of the bonds, so a formally empty shell has one too.", "Energies are from the valence-band top, and states are counted down to −12 eV, or −17 for Ba 5p and S 3p. A shell may have gaps between its marks, so its centre is a mean and needn't be a level. Weight in a distant band can pull a mark far out, and the centre too.", "The shares of the highest filled and the lowest empty state are means over any states that are degenerate with them. Those within 0.3 eV can differ, since a flatter band nearby can outweigh that state.", "The rest of the states lies in shells that aren't named, such as most elements' outer s, or in no orbital, as between the atoms. Most metals' empty p shells aren't projected on, so their neighbours' counts and shares take in part of that weight.", "The empty d shell of Ba is projected on for the shares, and not for the counts.", "The d shell of Ba is wide enough to take in part of the neighbours' states, so its weight in the filled states can be too high.", "These states are calculated without spin–orbit coupling, which would split Au 5d and Ba 5p.", "The remaining notes are on the crystal's structure and ground state.", "r²SCAN+rVV10 can choose the wrong magnetic order, or give one to a crystal that really has none."], "caution": "The crystal's structure or ground state is in some doubt; see the notes after the results.", "values": {"filled_shells": {"Ba 5p": {"electrons_per_atom": 6.0, "centre_eV": -12.97, "lower_mark_eV": -13.2, "upper_mark_eV": -12.2}, "Au 5d": {"electrons_per_atom": 9.3, "centre_eV": -5.24, "lower_mark_eV": -6.9, "upper_mark_eV": -3.4}, "S 3p": {"electrons_per_atom": 4.4, "centre_eV": -3.85, "lower_mark_eV": -8.2, "upper_mark_eV": -1.1}}, "shares_within_0.3_eV_of_the_valence_band_top_percent": {"S 3p": 85, "Ba 5d": 6, "Au 5d": 4, "the rest": 4}, "shares_within_0.3_eV_of_the_conduction_band_bottom_percent": {"S 3p": 83, "Au 5d": 7, "Ba 5d": 5, "the rest": 6}, "shares_of_the_highest_filled_state_percent": {"S 3p": 89, "Ba 5d": 4, "Au 5d": 3, "the rest": 3}, "shares_of_the_lowest_empty_state_percent": {"S 3p": 82, "Ba 5d": 7, "Au 5d": 6, "the rest": 5}}, "structure": {"cell": {"a": 5.642, "b": 6.022, "c": 6.286, "alpha": 108.86, "beta": 104.1, "gamma": 92.04}, "sites": [["Ba", "1a", 0, 0, 0], ["Au", "1e", 0.5, 0.5, 0], ["S", "2i", 0.1504, 0.561, 0.1517], ["S", "2i", 0.2813, 0.1584, 0.6624], ["S", "2i", 0.4134, 0.8661, 0.7003]], "relaxed_in": "r²SCAN+rVV10", "starting_structure": "a calculated one from the Alexandria database"}, "ground_state": {"method": "r²SCAN+rVV10", "program": "our DFT code", "energy_above_hull_meV_per_atom": 97, "magnetic_order": "antiferromagnetic"}, "notes_on_the_results": {"notes": ["The highest energy at which Ba 5p holds most of the states is −12.60 eV, with no empty range between that and the next filled states.", "The remaining notes are on the crystal's structure and ground state.", "Only some starts reach its moments, and DFT often gives such a metal moments that the real one lacks, so this one's may not be real.", "In r²SCAN+rVV10, a gap as narrow as this crystal's is often half the real one, or less."]}, "run_times": {"this_property": ["Our DFT code, r²SCAN+rVV10 single point with density of states, 2 runs (16 atoms, 168 k-points, 500-point k-mesh for the density of states, spin-polarised): 94 s to 1.8 min each on 16 vCPUs (AMD EPYC).", "Of these, the runs added for the analysis of the shells (methods run: r²SCAN+rVV10) used 29 vCPU-minutes.", "Of these, the runs added for the analysis of the band edges (methods run: r²SCAN+rVV10) used 25 vCPU-minutes.", "A calculation may also rest on runs that weren't added for it."]}}